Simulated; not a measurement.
{"formula": "In2GeTe", "space_group": "I-42d", "property": "second-order optical susceptibility", "method": {"name": "r²SCAN perturbation theory to third order, for the electrons at low frequency with the ions held, on the structure from r²SCAN+rVV10", "program": "The DFT code, with our own scripts for the figures over directions", "known_error": "The error of these figures isn't known, since our tests against measurement counted no such run."}, "notes": ["The response has local fields but no excitons, and keeps r²SCAN's own gap, which is about 0.3 eV on its k-mesh, though a mesh can miss the band edges.", "A direction in square brackets is a lattice vector's.", "If spin–orbit coupling, which this response leaves out, makes the real gap narrower than r²SCAN's is without it, the electrons' response is probably larger, and if it closes or inverts the gap these values don't hold.", "The remaining notes are on the crystal's structure and ground state.", "The ground state's two gaps alone don't show whether spin–orbit coupling has inverted the bands.", "With spin–orbit coupling a gap in r²SCAN+rVV10 is usually too narrow, unless the bands are inverted, so it needn't be nearer the real one than the gap without."], "caution": "Some of these results are doubtful; see the notes after them.", "values": {"powder_d_pm_per_V": null, "largest_d_with_pump_and_harmonic_polarised_alike_pm_per_V": null}, "structure": {"cell": {"a": 6.358, "c": 12.747}, "sites": [["In", "8d", 0.206, 0.25, 0.125], ["Ge", "4a", 0, 0, 0], ["Te", "4b", 0, 0, 0.5]], "relaxed_in": "r²SCAN+rVV10", "starting_structure": "a calculated one from the Alexandria database"}, "ground_state": {"method": "r²SCAN+rVV10", "program": "dft", "energy_above_hull_meV_per_atom": 6, "magnetic_order": "none"}, "notes_on_the_results": {"notes": ["This run failed a check, so its figures are only in these notes, as calculated, and aren't given as values. In r²SCAN+rVV10 the gap is only 0.24 eV, under our limit of 0.3 eV, below which a response of third order may be far off. In r²SCAN+rVV10 the least direct gap is only 0.24 eV, under our limit of 0.7 eV, below which a response of third order depends strongly on the gap, and may not be converged.", "d = χ⁽²⁾/2 in pm/V, with x, y and z along a, b and c: d₁₄ = −486, and symmetry gives the rest.", "Kurtz and Perry's root mean square over orientations, as for a powder, is 410 pm/V. With the pump and its harmonic polarised alike, d reaches 561 pm/V, along [221].", "The electrons' refractive index at low frequency is 3.793 for light polarised across c and 3.744 along it. Miller's ratio, the powder's d over the cube of the mean susceptibility of 13.3, is 0.176 pm/V. The run bounds its own numerical error at 0.29 pm/V in an entry of d.", "The remaining notes are on the crystal's structure and ground state.", "In r²SCAN+rVV10, a gap as narrow as this crystal's is often half the real one, or less."]}, "run_times": {"this_property": ["r²SCAN DFPT Raman tensors and χ⁽²⁾ with their ground state (8 atoms, 4×4×4 k-mesh, 7×7×7 k-mesh for the density and further k-points of its own for the field's response): 18 min on 16 vCPUs (AMD EPYC)."]}}